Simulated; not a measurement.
{"formula": "BaMn2Sb2", "space_group": "I4/mmm", "property": "relaxed structure and ground state", "method": {"name": "vdW-DF3-opt2", "program": "VASP 6.6.1", "in_general": "The crystal is relaxed with density functional theory in VASP, a plane-wave PAW code, using vdW-DF3-opt2, a nonlocal van der Waals functional, with spin. DFT starts from a learned potential's guess (PET-MAD or PET-OMat) where that lies near the starting structure, and from the starting structure too where the guess goes far. A few collinear magnetic orders are tried wherever a moment survives, and the relaxation keeps the starting symmetry unless such an order lowers it. All this is at 0 K, for perfectly ordered crystals, without zero-point energy, spin–orbit coupling or a Hubbard U. VASP gives the energies, forces and stresses, and our own optimiser moves the atoms and the cell, with the stress corrected for the finite cutoff.", "caveats": ["This functional's exchange is a GGA's, which makes a magnetic insulator's gap far too narrow, or closes it. In our test rev-vdW-DF2 gave NiCl₂ 1.0 eV, where HSE06 gave 4.2."]}, "notes": ["This functional's exchange is a GGA's, which makes a magnetic insulator's gap far too narrow, or closes it. In our test rev-vdW-DF2 gave NiCl₂ 1.0 eV, where HSE06 gave 4.2."], "values": {"volume_Å3_per_atom": 26.05, "density_g_per_cm3": 6.26, "formation_energy_eV_per_atom": -0.397, "band_gap_eV": 0.09, "least_direct_gap_eV": 0.25, "magnetic_order": "antiferromagnetic", "net_spin_moment_μB_per_formula_unit": 0.0, "largest_atomic_spin_moment_μB": 3.58}, "structure": {"cell": {"a": 4.326, "c": 13.917}, "sites": [["Ba", "2a", 0, 0, 0], ["Mn", "4d", 0, 0.5, 0.25], ["Sb", "4e", 0, 0, 0.3635]], "relaxed_in": "vdW-DF3-opt2", "starting_structure": "a calculated one from the Materials Project", "before_relaxation": {"space_group": "I4/mmm", "cell": {"a": 4.53, "c": 12.944}, "sites": [["Ba", "2a", 0, 0, 0], ["Mn", "4d", 0, 0.5, 0.25], ["Sb", "4e", 0, 0, 0.3638]]}}, "notes_on_the_results": {"notes": ["Relaxed BaMn₂Sb₂: space group I4/mmm, 5 atoms in the primitive cell, 26.05 Å³ per atom, 6.26 g/cm³", "Neighbours: Ba has 8 Sb at 3.60 Å. Mn has 4 Sb at 2.68 Å and 4 Mn at 3.06 Å. Sb has 4 Mn at 2.68 Å and 4 Ba at 3.60 Å. The shortest Sb–Sb distance is 3.80 Å.", "Formation energy: −0.397 eV per atom, from bcc Ba (space group Im-3m), antiferromagnetic fcc Mn (space group Fm-3m, not its usual form) and rhombohedral Sb (space group R-3m).", "Magnetism: antiferromagnetic, with no net moment. Spins are opposed in all of the Mn–Mn pairs at 3.06 Å and in none at 4.33 Å. The spins form alternating (101) layers, 2.1 Å apart. The moments within atomic spheres, whose radii are about 0.4 of each atom's shortest bond and so grow with it, are Mn ±3.58 μB.", "This is the lowest state found from 18 collinear starts. On one structure close to the final one, rougher runs with fewer k-points give the states these energies in meV per Mn, by the share of Mn–Mn pairs that are opposed: this order (all at 3.06 Å and all at 6.96 Å), −299; all at 3.06 Å and none at 6.96 Å, −276; half at 3.06 Å and none at 6.96 Å, −181; half at 3.06 Å and half at 6.96 Å, −150; parallel, 0. With each relaxed and with the full k-points, this state lies 275 meV per Mn below parallel spins. The list leaves out further states, from −3.1 up.", "Band gap (vdW-DF3-opt2): 0.09 eV, indirect, from a point near k = (0.03, 0.03, 0) to a point near k = (0, 0, 0.54). At their nearest, the two edges' k-points lie 0.26 Å⁻¹ apart. The least direct gap is 0.25 eV, at a point near k = (0, 0, 0.15). Here k is in the reciprocal axes of the conventional cell."]}, "run_times": {"this_calculation": ["VASP, vdW-DF3-opt2 single point, 26 runs (spin-polarised): from 29 s (5 atoms, 32 k-points, light settings) to 6.3 min (10 atoms, 144 k-points, light settings) on 16 vCPUs, summing to 71 min.", "The learned potential PET-OMat, finite-difference Hessian to precondition DFT's relaxation, 6 runs (5 atoms): 9 to 11 s each on 4 vCPUs (AMD EPYC), summing to 61 s.", "VASP, vdW-DF3-opt2 relaxation, 6 runs (5 atoms, spin-polarised): from 3.6 min (147 k-points, 4 steps) to 6.4 min (400 k-points, 4 steps) on 16 vCPUs, summing to 27 min.", "VASP, vdW-DF3-opt2 single point with band energies (5 atoms, 400 k-points, bands at 111 k-points, spin-polarised): 5.5 min on 16 vCPUs (Intel Xeon).", "Together these used 28 vCPU-hours."]}}